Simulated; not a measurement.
{"formula": "ZrC", "space_group": "Fm-3m", "property": "relaxed structure and formation energy", "method": {"name": "r²SCAN", "program": "dft", "known_error": "On alloys and other crystals with few anions or none in our tests, it missed measured formation enthalpies by 0.05 eV per atom and volumes by 1.5% on average. Its competing phases and elements may have used one too. Put on one zero, their energies agreed within 0.13 meV per atom in nine of ten, but about one magnetic run in fifty ended in another state."}, "notes": ["A learned potential took the relaxation's first steps, and DFT finished it. No distortion of lower symmetry was looked for, except any that an order of spins or orbitals brings, so the crystal may be unstable against one.", "The hull is built from a list of measured and predicted phases of these elements, in the same method. Most of those were relaxed by a learned potential and then loosely by DFT, which in a few left the potential's cell as it was.", "In our tests the cohesive energies of 22 transition metals missed by 0.4 eV per atom on average, and a compound carries its elements' errors in proportion.", "The states at the Fermi level are averaged over about 0.1 eV.", "The formation energy is relative to ω-Zr (lower in r²SCAN than its usual form) and graphite."], "structure": {"cell": {"a": 4.711}, "sites": [["Zr", "4a", 0, 0, 0], ["C", "4b", 0.5, 0.5, 0.5]], "relaxed_in": "r²SCAN", "before_relaxation": {"source": "a measured one from the Crystallography Open Database", "space_group": "Fm-3m", "cell": {"a": 4.7}, "sites": [["Zr", "4a", 0, 0, 0], ["C", "4b", 0.5, 0.5, 0.5]]}}, "values": {"formation_energy_eV_per_atom": -1.003, "energy_above_hull_meV_per_atom": 0, "cohesive_energy_eV_per_atom": 7.65, "band_gap_eV": 0.0, "states_at_fermi_level_per_eV_per_atom": 0.13, "unenhanced_sommerfeld_coefficient_mJ_per_K2_per_mol_of_atoms": 0.3, "density_g_per_cm3": 6.56, "volume_Å3_per_atom": 13.07, "magnetic_order": "none", "dimensions_of_bonding": 3, "is_polar": false, "nearest_neighbours_Å": {"Zr–C": 2.36}, "neighbours": {"Zr": "6 C at 2.36 Å and 12 Zr at 3.33 Å [ZrC₆ octahedron]", "C": "6 Zr at 2.36 Å"}, "lowest_mixture_of_other_formulas": [{"formula": "Zr10C9", "space_group": "C2/c", "share_of_atoms": 0.95, "formation_energy_eV_per_atom": -0.987, "structure_is_from": "the Materials Project"}, {"formula": "C", "share_of_atoms": 0.05}], "energy_above_that_mixture_meV_per_atom": -65}, "measured": ["Measured at 298 K: a = 4.700 Å (Journal of Solid State Chemistry, 2012; COD 1562921). The relaxed volume is 0.7% larger.", "The measured enthalpy of formation is −1.073 ± 0.016 eV per atom, at 298 K, by combustion calorimetry, taken here to be of the form with space group Fm-3m (quoted by Ushakov et al., Materials, 2019).", "The measured isotropic shear modulus is 162 GPa (quoted by Jiang et al., Scientific Reports, 2017).", "The measured isotropic Young's modulus is 402 GPa, at 27 °C, by indentation, on a polycrystal (Sarker et al., Nature Communications, 2018).", "The measured isotropic Poisson's ratio is 0.2 (quoted by Nath et al., ACS Applied Materials & Interfaces, 2021).", "The measured hardness is 25.8 GPa, a Vickers hardness (quoted by Chen et al., arXiv:1102.4063, 2011).", "The measured melting point is 3693 K (quoted by Magnuson et al., arXiv:2112.14099, 2021).", "The measured heat capacity is 18.95 ± 0.4 J/(K·mol of atoms), at 298 K (quoted by Ushakov et al., Materials, 2019).", "The measured standard entropy is 16.65 J/(K·mol of atoms), at 298 K (quoted by Ushakov et al., Materials, 2019).", "The measured elastic constants are C₁₁ ≈ 470 GPa, C₁₂ ≈ 100 GPa and C₄₄ ≈ 160 GPa, at room temperature, from phonon dispersion curves (quoted by Wu et al., arXiv:cond-mat/0412374, 2004).", "A measured enthalpy of formation is usually for about 298 K, and from the elements in their standard states. It includes zero-point motion and the heat that the compound and its elements take up from 0 K, which a calculated formation energy leaves out.", "Measured: Sommerfeld coefficient 0.375 mJ/(K²·mol of atoms) (B1 (NaCl type)).", "Measured: Sommerfeld coefficient 0.375 mJ/(K²·mol of atoms) (per mole of metal atoms; nearly stoichiometric, composition closest to 1:1).", "Measured: cohesive energy 1530 kJ/mol (B1).", "Measured: cohesive energy 7.79 eV per atom (NaCl type).", "Measured: cohesive energy 7.93 eV per atom (NaCl type).", "Measured: density 6.44 g/cm³.", "Measured: density 6.66 g/cm³ (face-centred cubic, theoretical (full) density).", "Measured: density 6.44 g/cm³ (given as specific gravity).", "Measured: formation enthalpy -45 kcal/mol (NaCl type).", "Measured: formation enthalpy -197 kJ/mol (fcc metal sublattice, 298 K).", "Measured: formation enthalpy -47.7 kcal/mol (298 K).", "Measured: volume 12.98 Å³/atom (298 K, diffraction)."], "notes_on_the_results": {"notes": ["Through its 6 C, Zr shares edges with 12 Zr, and corners with 6 Zr (Zr–C–Zr 180°).", "Learned potentials relaxed some other structures of this formula and put them higher, and DFT didn't calculate them. The nearest is in space group P6_3/mmc, and is estimated to lie about 195 meV per atom higher.", "The relaxed crystal is itself among the listed phases, one from the Materials Project, and the Materials Project or the COD lists a sample in its space group.", "No lower state came from starting with parallel spins.", "Its electrons could fill whole bands, but these overlap the next by at least 1.32 eV."]}, "run_times": {"relaxation_and_ground_state": ["r²SCAN single point, 4 runs (2 atoms): from 2 s (2,000 k-points, spin-polarised, light settings) to 7 s (7×7×7 k-mesh, spin-polarised) on 4 vCPUs, summing to 15 s.", "r²SCAN relaxation, 2 runs (2 atoms, 4 steps): 6 s (20×20×20 k-mesh) and 9 s (15×15×15 k-mesh) on 4 vCPUs.", "r²SCAN single point with band energies (2 atoms, 12×12×12 k-mesh, bands at 256 k-points): 3 s on 4 vCPUs (AMD EPYC 9R45).", "Together these used 2.2 vCPU-minutes."]}}